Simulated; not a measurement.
{"subject": "Diffusion of one Cu adatom on Ta(110) with Ir in a quarter of its top layer", "series": ["Adatoms on Ta(110) with Ir in a quarter of its top layer, in which the adatom changes", "Cu adatoms on Ta(110), with a solute in a quarter of its top layer, in which the solute changes"], "substrate": "The cell has Ir₄Ta₆₀ and one adatom, in 11.41 × 11.41 Å at 109°, and is 22.5 Å high. It was cut from the bcc crystal (a = 3.294 Å in r²SCAN+rVV10), with close-packed rows along x, and its lowest 32 atoms are held. The added element's arrangement is a chosen model, p(2×2), and wasn't compared with others, such as mixed, clustered or misfitted ones. The clean slab was relaxed in each semilocal method, also from one random shake, which found nothing lower by over 0.02 eV. No other reconstruction was tried, whatever the real face does.", "method": {"r²SCAN+rVV10": "Plane-wave PAW in the DFT code, with a cutoff of 570 eV (the middle of a smooth one), 3 × 3 k-points centred on Γ, Gaussian smearing of 0.15 eV extrapolated to zero, and a dipole correction. Sites and saddles were run without spin, unless a test of each found a lower magnetic state. Each site and saddle is converged to 0.03 eV/Å on DFT's own forces, and each saddle's DFT curvature along its path is negative or nearly zero, unless a doubt says otherwise. Forces had an SCF tolerance of 1e-6 eV an atom, which is looser than the default. Each energy had the default, and the program's search for lower electronic states.", "PBEsol": "Converged in the same way at its own lattice constant (-0.4%), with a cutoff of 420 eV. Its points began at r²SCAN+rVV10's, and it had no search of its own for other sites or paths.", "RPBE": "Converged in the same way at its own lattice constant (+1.4%), with a cutoff of 420 eV. Its points began at r²SCAN+rVV10's, and it had no search of its own for other sites or paths.", "search": "The learned potential PET-MAD-S v1.6.0 and then PET-OMat-S v1.0.0, corrected to this case's 24 r²SCAN+rVV10 points, proposed the structures. From 13 unlike places it found 3 sites and traced 7 paths between sites, and 6 exchanges with one surface atom, of which DFT followed the lowest if it came within about 0.6 eV of the hops. Every energy here is DFT's, but which sites a saddle joins, and the stability of each point in other directions, rest on that corrected potential. An exchange that DFT didn't follow can still end far below the adatom's lowest site.", "left_out": "The energies have no zero-point or thermal part, and no spin–orbit coupling. The cell is neutral, and the surface has no defects but those named."}, "known_errors": ["No measurement on a strained, capped, alloyed or partly covered metal was compared. Against 87 measured barriers on flat faces, mostly of metals, r²SCAN+rVV10's median error is 26% (0.08 eV), more often too high than too low, which misses our mark of 20%. Between cases that share an adatom or a substrate and differ by over 0.1 eV, it has the right order in 169 of 186 pairs, with a mean error of 47% of the mean difference. The measurements have errors too, and those of different laboratories sometimes differ severalfold. On the 67 that all three have, the median errors are 25% in r²SCAN+rVV10, 26% in PBEsol and 19% in RPBE.", "Against 26 measured adsorption energies of metal atoms, nearly all on metals, r²SCAN+rVV10's median error is 26% (0.53 eV; always guessing the measured median gives 15%), and it binds too strongly in 21. That misses our mark of 10%.", "A harder search from other starts, begun on another potential, was made for 24 random cases of this sort. It changed none of 31 barriers by over 0.03 eV, and 2 more had a value in only one of the searches. Rearranged structures are only met by chance, and it met one over 0.1 eV below the usual search's lowest in 1 of those cases. In one its lowest site was 1.6 eV (20%) higher.", "In 15 random cases on flat metals, two more layers with a finer k-mesh and more vacuum changed barriers by a mean of 0.01 eV (2% of their mean size) and at most 0.03 eV, and adsorption energies by a mean of 0.04 eV (1% or less of their mean size) and at most 0.14 eV. In 1 case the larger cell gave no barrier. In one more the two cells' lowest sites were unlike structures, 2.8 eV apart.", "In 11 random cases on flat metals, a wider cell changed barriers by a mean of 0.01 eV (3% of their mean size) and at most 0.07 eV, and adsorption energies by a mean of 0.04 eV (1% of their mean size) and at most 0.11 eV. In one more the two cells' lowest sites were unlike structures, 1.1 eV apart."], "meanings": "An adsorption energy is from the clean slab and the free atom, and is negative where the atom binds. A barrier for hopping is the highest saddle on the lowest route that was found from the adatom's lowest site to a copy of it, less that site's energy. A structure counts as rearranged, and not as a site, if an atom of the slab has left its place, or if the adatom lies over 2 Å below where it would touch the slab from above (by covalent radii).", "energies_eV": {"barrier for hopping, in the easiest direction": {"r²SCAN+rVV10": 0.525, "PBEsol": 0.534, "RPBE": 0.397}, "adsorption energy": {"r²SCAN+rVV10": -3.925, "PBEsol": -3.86, "RPBE": -3.052}}, "agreement_between_methods": ["The barrier for hopping spans 0.137 eV among these 3 methods, or 28% of their mean size.", "The adsorption energy spans 0.873 eV among these 3 methods, or 24% of their mean size.", "They agree on the sign of each energy that more than one of them gives."], "rates_per_second": {"about": "At 25, 100, 250 and 400 °C, for crossing one copy of that saddle from the site that its barrier counts from, by transition-state theory with no tunnelling or recrossing. Every method takes r²SCAN+rVV10's prefactors, which treat the adatom alone, on a held slab, as a quantum harmonic oscillator. The prefactors haven't been checked against measurements, and an error of 0.1 eV in a barrier changes a rate 49-fold at 25 °C and 5.6-fold at 400 °C.", "hopping, in the easiest direction": {"prefactor": "2.0e12, 2.0e12, 2.0e12, 2.0e12 (from vibrations of 1.8, 3.8 and 5.1 THz at the site, and 3.3 and 5.5 THz across the saddle)", "r²SCAN+rVV10": "2.6e3, 1.6e5, 1.7e7, 2.3e8", "PBEsol": "1.9e3, 1.2e5, 1.4e7, 2.0e8", "RPBE": "3.8e5, 8.6e6, 2.9e8, 2.1e9", "fastest_over_slowest": "2.1e2, 71, 21, 11"}}, "routes_in_r²SCAN+rVV10": {"barrier for hopping, in the easiest direction": "Routes of this height span the whole plane. On the corrected potential one of them has 2 moves, of 2.2 and 3.6 Å, and advances by (-1.9, 5.4) Å."}, "sites_and_saddles_in_r²SCAN+rVV10": {"lowest site": {"place": "a long bridge (the lattice's own site)", "nearest_neighbours_A": "1 Ir at 2.49, 1 Ta at 2.56, 2 Ta at 2.84", "height_over_the_clean_slab's_outermost_atom_A": 1.69, "most_displaced_atom_of_the_slab": "Ta, by 0.13 Å", "adatom's_Bader_charge_e": -0.3, "adatom's_Hirshfeld_moment_muB": 0.0, "change_in_the_work_function_eV": -0.11, "atoms_around_the_adatom_A": "Cu 0.00 0.00 0.00; Ir 0.94 1.32 -1.89; Ta -1.10 -1.56 -1.71; Ta -1.98 1.18 -1.65; Ta 1.78 -1.48 -1.65; Ta -0.06 -0.10 -3.91"}, "saddle of the hop": {"energy_over_the_lowest_site_eV": 0.525, "place": "0.2 Å from a short bridge", "nearest_neighbours_A": "1 Ta at 2.48, 1 Ta at 2.55", "height_over_the_clean_slab's_outermost_atom_A": 2.01, "most_displaced_atom_of_the_slab": "Ta, by 0.07 Å", "adatom's_Bader_charge_e": -0.36, "adatom's_Hirshfeld_moment_muB": 0.0, "change_in_the_work_function_eV": -0.19, "adatom's_rough_share_of_the_motion_along_the_path": 0.97, "atoms_around_the_adatom_A": "Cu 0.00 0.00 0.00; Ta 0.30 -1.33 -2.08; Ta -0.67 1.45 -1.99; Ir 2.22 1.42 -2.19; Ta -2.53 -1.26 -1.94; Ta 3.14 -1.27 -1.98"}, "other site 1": {"energy_over_the_lowest_site_eV": 0.124, "place": "a threefold site", "nearest_neighbours_A": "1 Ir at 2.51, 2 Ta at 2.58", "height_over_the_clean_slab's_outermost_atom_A": 1.7, "most_displaced_atom_of_the_slab": "Ir, by 0.17 Å", "adatom's_Bader_charge_e": -0.29, "adatom's_Hirshfeld_moment_muB": 0.0, "change_in_the_work_function_eV": -0.12, "atoms_around_the_adatom_A": "Cu 0.00 0.00 0.00; Ir 1.37 -0.97 -1.86; Ta 0.28 1.93 -1.69; Ta -1.73 -0.91 -1.69; Ta -2.55 1.80 -1.72; Ta -0.70 0.50 -3.92; Ta 3.15 1.83 -1.74; Ta -0.68 -3.58 -1.74"}}, "clean_surface": {"work_function_eV": {"r²SCAN+rVV10": 4.66, "PBEsol": 4.61, "RPBE": 4.35}, "top_layer's_d_band_centre_from_the_Fermi_level_eV": {"r²SCAN+rVV10": {"Ir": -2.01, "Ta": 1.05}}}, "free_atom": {"moment_muB": {"r²SCAN+rVV10": 1.0, "PBEsol": 1.0, "RPBE": 1.0}}, "run_times": ["r²SCAN+rVV10 relaxation of a bulk metal in the DFT code (1 atoms): 12 s on 8 vCPUs (AMD EPYC).", "r²SCAN+rVV10 relaxation of a clean slab (64 atoms): 1,328 s on 16 vCPUs (AMD EPYC).", "search for sites and paths on the learned potential PET-MAD-S v1.6.0 (65 atoms): 327 s on 8 vCPUs (Intel Xeon).", "r²SCAN+rVV10 single points that steer the search in the DFT code, 5 runs (65 atoms): 132 to 1,162 s each on 16 vCPUs (AMD EPYC, AMD EPYC 9755, Intel Xeon).", "search for sites and paths on the learned potential PET-OMat-S v1.0.0, corrected to the DFT points so far, 5 runs (65 atoms): 138 to 486 s each on 8 vCPUs (AMD EPYC).", "convergence of a site or saddle in the DFT code, with no result as it ran out of memory, 4 runs: 880 to 1,438 s each on 16 vCPUs (AMD EPYC, Intel Xeon, Intel Xeon 6975P-C).", "r²SCAN+rVV10 points that settle a minimum, and its search for lower states, in the DFT code, 2 runs (65 atoms): 1,728 to 2,209 s each on 32 vCPUs (AMD EPYC 9755).", "r²SCAN+rVV10 points that settle a saddle, and its search for lower states, in the DFT code, 2 runs (65 atoms): 1,694 to 1,827 s each on 32 vCPUs (AMD EPYC 9755, Intel Xeon).", "r²SCAN+rVV10 single point of a clean slab, with the search for lower states, in the DFT code (64 atoms): 1,515 s on 16 vCPUs (AMD EPYC 9R45).", "r²SCAN+rVV10 states of a free atom in the DFT code (1 atoms): 40 s on 8 vCPUs (AMD EPYC).", "r²SCAN+rVV10 single points for the adatom's vibrations in the DFT code, 2 runs (65 atoms): 572 to 953 s each on 16 vCPUs (AMD EPYC, Intel Xeon).", "PBEsol relaxation of a bulk metal in the DFT code (1 atoms): 8 s on 8 vCPUs (AMD EPYC).", "PBEsol relaxation of a clean slab, 2 runs (64 atoms): 73 to 751 s each on 16 vCPUs (Intel Xeon 6975P-C).", "PBEsol single point of a clean slab, with the search for lower states, in the DFT code (64 atoms): 1,216 s on 16 vCPUs (AMD EPYC 9755).", "PBEsol states of a free atom in the DFT code (1 atoms): 11 s on 8 vCPUs (AMD EPYC).", "PBEsol points that settle a minimum, and its search for lower states, in the DFT code, 2 runs (65 atoms): 471 to 659 s each on 16 vCPUs (AMD EPYC, Intel Xeon 6975P-C).", "PBEsol points that settle a saddle, and its search for lower states, in the DFT code (65 atoms): 1,132 s on 16 vCPUs (AMD EPYC).", "RPBE relaxation of a bulk metal in the DFT code (1 atoms): 9 s on 8 vCPUs (AMD EPYC).", "RPBE relaxation of a clean slab, 2 runs (64 atoms): 51 to 983 s each on 16 vCPUs (Intel Xeon, Intel Xeon 6975P-C).", "RPBE single point of a clean slab, with the search for lower states, in the DFT code (64 atoms): 881 s on 16 vCPUs (Intel Xeon).", "RPBE states of a free atom in the DFT code (1 atoms): 11 s on 8 vCPUs (AMD EPYC).", "RPBE points that settle a minimum, and its search for lower states, in the DFT code, 2 runs (65 atoms): 522 to 625 s each on 16 vCPUs (AMD EPYC, Intel Xeon 6975P-C).", "RPBE points that settle a saddle, and its search for lower states, in the DFT code (65 atoms): 628 s on 16 vCPUs (AMD EPYC)."]}